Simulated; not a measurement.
{"formula": "Ca3InSn2", "space_group": "P4/mmm", "property": "electric field gradients and quadrupole couplings", "method": {"name": "r²SCAN", "program": "dft", "known_error": "In our tests on 74 crystals, 83 quadrupole couplings of various elements lay typically 10% from the measured ones, and within 25% four times in five, though small ones can be far off."}, "notes": ["The gradients are for atoms at rest. Vzz is the tensor's principal value of largest size. A coupling is the size of eQVzz/h, for the isotope's tabulated quadrupole moment Q (Stone, IAEA, INDC(NDS)-0833, 2021). A site's number counts its element's sites in the structure's order.", "Spin–orbit coupling is left out, which can move the gradients at and beside In and Sn. In our tests it moved some heavy elements' by next to nothing, and Bi's in Bi₂Se₃ by over half."], "caution": "Some of these results are doubtful; see the notes after them.", "values": {"sites": {"Ca1": {"Vzz_1e21_V_per_m2": -0.44, "asymmetry": 0.0, "isotope": "43Ca", "quadrupole_coupling_size_MHz": 0.438, "highest_NQR_line_MHz": 0.094}, "Ca2": {"Vzz_1e21_V_per_m2": 0.15, "asymmetry": 0.0, "isotope": "43Ca", "quadrupole_coupling_size_MHz": 0.147, "highest_NQR_line_MHz": 0.031}, "In": {"Vzz_1e21_V_per_m2": 6.59, "asymmetry": 0.0, "Vzz_axis": "along c", "isotope": "115In", "quadrupole_coupling_size_MHz": 123, "highest_NQR_line_MHz": 20.5}, "Sn": {"Vzz_1e21_V_per_m2": -6.55, "asymmetry": 0.0}}}, "structure": {"cell": {"a": 3.824, "c": 11.659}, "sites": [["Ca", "1a", 0, 0, 0], ["Ca", "2g", 0, 0, 0.3354], ["In", "1d", 0.5, 0.5, 0.5], ["Sn", "2h", 0.5, 0.5, 0.1741]], "relaxed_in": "r²SCAN", "starting_structure": "a calculated one from the Alexandria database"}, "ground_state": {"method": "r²SCAN", "program": "dft", "energy_above_hull_meV_per_atom": 88, "magnetic_order": "none"}, "notes_on_the_results": {"notes": ["By Löwdin's projections, In's p orbital along the axis of Vzz holds 0.71 electrons, and the two across it 0.80 each on average. These counts move charge from anions to cations, so they compare only between sites with like neighbours, and to about 0.03 electron. In our tests an imbalance of under 0.2 electron followed the gradient poorly.", "At Ca1, Ca2 and Sn, a coarser mesh of k-points may change the gradient by up to a quarter, or by 0.04 × 10²¹ V/m² where it is small."]}, "run_times": {"this_property": ["r²SCAN single point with electric field gradients (6 atoms, 2,250 k-points): 11 s on 16 vCPUs (AMD EPYC).", "r²SCAN single point with electric field gradients (6 atoms, 1,152 k-points): 16 s on 4 vCPUs (AMD EPYC).", "r²SCAN single point (6 atoms, 486 k-points): 13 s on 4 vCPUs (AMD EPYC).", "Together these used 4.9 vCPU-minutes."]}}